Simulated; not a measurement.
{"formula": "EuC2O2N2", "space_group": "R3c", "property": "magnetic ground state among collinear orders", "method": {"name": "r²SCAN", "program": "dft", "known_error": "On compounds whose moments are Eu's in our tests, it told rightly whether a magnet has a net moment or is an antiferromagnet in 40 of 65, gave a net moment to 25 of the 51 antiferromagnets, and gave moments to all 6 that have no magnetic order. Its competing phases and elements may have used any of our builds. Put on one zero, their energies agreed within 0.13 meV per atom in nine of ten, but about one magnetic run in fifty ended in another state."}, "notes": ["The moments are spins alone, and a site's is that within a sphere whose radius is about 0.4 of its atom's shortest bond.", "r²SCAN can make the volume of a compound of divalent Eu 5% too small.", "r²SCAN puts europium's filled 4f states too high, so the real gap may be much wider than r²SCAN's."], "caution": "Some of these results are doubtful; see the notes after them.", "structure": {"cell": {"a": 11.844, "c": 12.371}, "sites": [["Eu", "18b", 0.0036, 0.3584, 0], ["C", "18b", 0.1208, 0.0216, 0.1383], ["C", "18b", 0.1267, 0.0406, 0.8774], ["O", "18b", 0.1395, 0.4262, 0.8114], ["O", "18b", 0.1664, 0.4161, 0.5379], ["N", "18b", 0.0228, 0.1253, 0.637], ["N", "18b", 0.0424, 0.131, 0.379]], "relaxed_in": "r²SCAN", "starting_structure": "a measured one from the Crystallography Open Database"}, "values": {"magnetic_order": "ferromagnetic", "kind_of_order_is_decided_in_this_method": true, "net_moment_μB_per_formula_unit": 7.0, "magnetisation_T": 0.98, "site_moments_μB": {"Eu": 6.71}, "list_of_orders": [{"order": "parallel spins", "energy_meV_per_magnetic_atom": 0}, {"order": "spins opposed in 1/3 of the Eu–Eu pairs at 4.15 Å and 1/3 at 4.31 Å", "energy_meV_per_magnetic_atom": 2.3}, {"order": "spins opposed in 1/3 of the Eu–Eu pairs at 4.15 Å and 2/3 at 4.31 Å", "energy_meV_per_magnetic_atom": 3.6}, {"order": "spins opposed in none of the Eu–Eu pairs at 4.15 Å and all at 4.31 Å", "energy_meV_per_magnetic_atom": 3.7}, {"order": "spins opposed in all of the Eu–Eu pairs at 4.15 Å and half at 4.31 Å", "energy_meV_per_magnetic_atom": 4.3}]}, "ground_state": {"method": "r²SCAN", "program": "dft", "energy_above_hull_meV_per_atom": 1}, "notes_on_the_results": {"notes": ["By their coarse meshes of k-points, the list's energies can be several meV off.", "This is the lowest state found from 11 collinear starts. The list's distances and energies, per Eu, are from rougher runs with fewer k-points, on the structure relaxed from parallel spins. With the full k-points, and relaxed only where that promised a gain, the best other state lies 2.3 meV per Eu higher. The list leaves out further states, from +3.8 up."]}}